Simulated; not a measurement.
{"formula": "Tl3Y2AcTe6", "space_group": "C2/m", "property": "orbital make-up of the electronic states", "method": {"name": "r²SCAN+rVV10, with Löwdin's projections of the states", "program": "our DFT code", "known_error": "In our tests on 61 crystals, our DFT code and VASP agreed within 0.05 eV on a centre and 1 point on a share nine times in ten, but another choice of orbitals often changes a share by 10 to 60% of itself, and typically moves a centre by 0.1 eV, or by 0.3 for an early metal's d and 0.7 for a metal's p."}, "notes": ["Our DFT code projects the states on free atoms' orbitals, made orthogonal by Löwdin's method, and our own script averages over energy, so counts and shares are approximate.", "A shell's centre is the mean energy of the middle 80% of its filled states, over all its element's atoms, and its marks are the means around their 10% and 90% points. Its count includes its share of the bonds, so a formally empty shell has one too.", "Energies are from the valence-band top, and states are counted down to −12 eV, or −17 for Tl 6s, Tl 6p, Y 4d, Ac 6d, Te 5s and Te 5p. A shell may have gaps between its marks, so its centre is a mean and needn't be a level. Weight in a distant band can pull a mark far out, and the centre too.", "The shares of the highest filled and the lowest empty state are means over any states that are degenerate with them. Those within 0.3 eV can differ, since a flatter band nearby can outweigh that state.", "The rest of the states lies in shells that aren't named, such as most elements' outer s, or in no orbital, as between the atoms. Most metals' empty p shells aren't projected on, so their neighbours' counts and shares take in part of that weight.", "The d shells of Y and Ac are wide enough to take in part of the neighbours' states, so their weight in the filled states can be too high.", "The f shell of Ac is empty in the free atom, so its count is mixed in from other states, and its weight in the filled states depends much on the projection.", "These states are calculated without spin–orbit coupling, which would split Te 5p and Tl 6p.", "The remaining notes are on the crystal's structure and ground state.", "Without spin–orbit coupling, a narrow gap in r²SCAN+rVV10 of a compound of Sb, Te, Hg or Tl can be too wide as well as too narrow.", "With spin–orbit coupling a gap in r²SCAN+rVV10 is usually too narrow, so it needn't be nearer the real one than the gap without."], "structure": {"cell": {"a": 7.872, "b": 13.607, "c": 8.474, "beta": 108.01}, "sites": [["Tl", "2a", 0, 0, 0], ["Tl", "4g", 0, 0.3395, 0], ["Y", "4h", 0, 0.1675, 0.5], ["Ac", "2d", 0, 0.5, 0.5], ["Te", "4i", 0.2196, 0, 0.717], ["Te", "8j", 0.2507, 0.3238, 0.723]], "relaxed_in": "r²SCAN+rVV10", "starting_structure": "a calculated one from the Alexandria database"}, "values": {"filled_shells": {"Tl 6s": {"electrons_per_atom": 1.9, "centre_eV": -5.2, "lower_mark_eV": -6.2, "upper_mark_eV": -1.5}, "Tl 6p": {"electrons_per_atom": 1.0, "centre_eV": null, "lower_mark_eV": null, "upper_mark_eV": -1.9}, "Y 4d": {"electrons_per_atom": 1.8, "centre_eV": null, "lower_mark_eV": null, "upper_mark_eV": -1.6}, "Ac 6d": {"electrons_per_atom": 1.9, "centre_eV": null, "lower_mark_eV": null, "upper_mark_eV": -1.6}, "Ac 5f": {"electrons_per_atom": 0.4, "centre_eV": -3.42, "lower_mark_eV": -10.7, "upper_mark_eV": -1.2}, "Te 5s": {"electrons_per_atom": 1.7, "centre_eV": -10.95, "lower_mark_eV": -11.7, "upper_mark_eV": -9.8}, "Te 5p": {"electrons_per_atom": 4.5, "centre_eV": -2.45, "lower_mark_eV": -4.2, "upper_mark_eV": -1.4}}, "shares_within_0.3_eV_of_the_valence_band_top_percent": {"Te 5p": 70, "Tl 6s": 21, "Ac 5f": 3, "Tl 6p": 2, "Y 4d": 1, "Te 5s": 1, "Ac 6d": 1, "the rest": 1}, "shares_within_0.3_eV_of_the_conduction_band_bottom_percent": {"Y 4d": 53, "Ac 6d": 25, "Te 5p": 9, "Tl 6p": 3, "Te 5s": 1, "Ac 5f": 1, "the rest": 9}, "shares_of_the_highest_filled_state_percent": {"Te 5p": 73, "Tl 6s": 22, "Ac 5f": 3, "Te 5s": 1, "the rest": 1}, "shares_of_the_lowest_empty_state_percent": {"Y 4d": 52, "Ac 6d": 26, "Te 5p": 8, "Tl 6p": 2, "Te 5s": 1, "the rest": 10}}, "ground_state": {"method": "r²SCAN+rVV10", "program": "our DFT code", "energy_above_hull_meV_per_atom": 18, "magnetic_order": "none"}, "notes_on_the_results": {"notes": ["Part of Tl 6p lies far down, among the s bands, which pull its lower mark down to −11.0 eV, and can pull its centre too, which comes out at −4.30 eV, so neither is given as a value.", "Part of Y 4d lies far down, among the s bands, which pull its lower mark down to −9.2 eV, and can pull its centre too, which comes out at −2.98 eV, so neither is given as a value.", "Part of Ac 6d lies far down, among the s bands, which pull its lower mark down to −10.9 eV, and can pull its centre too, which comes out at −3.63 eV, so neither is given as a value."]}, "run_times": {"this_property": ["Our DFT code, r²SCAN+rVV10 single point with density of states (12 atoms, 48 k-points, 567-point k-mesh for the density of states): 67 s on 16 vCPUs (Intel Xeon)."]}}